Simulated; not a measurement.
{"film": "borophosphosilicate glass with three B and two P to 14 Si", "gas": "NO", "method": "Plane-wave PAW DFT in VASP 6.6.1, at Γ, in fixed periodic cells with one neutral molecule or atom of the gas. The learned potential PET-MAD-S 1.6, with D3, proposed the sites and paths, and chose the optimiser's steps. It knows no spin, so it was shown N₂ in place of NO. The search can therefore miss places where NO takes an electron from the film or reacts with it. Any structure here was then relaxed on r²SCAN+rVV10's own forces, with a cutoff of 400 eV and VASP's standard PAW datasets for most non-metals. Those settings also gave the vibrations, and leave multiple bonds such as N₂'s about 1% too long. Energies are single points at those structures, with more accurate datasets and a cutoff of 600 eV, in r²SCAN+rVV10, rev-vdW-DF2, PBE0-D3(BJ) and r²SCAN. The last lacks long-range dispersion, and any of them may prefer another site or path than the first's. NO is held in its doublet, and DFT tried it both ways round at each proposed place. Energies have no zero-point or thermal term, unless they say so.", "cells": "The film is modelled by 5 periodic cells, with no surface, which were chosen from 12 for a low energy and a wide gap. Each was built from chosen groups, with no dangling bond, by Wooten, Winer and Weaire's bond switching on our own rough springs, at a chosen 2.18 g/cm³, so its chemistry is assumed, and a deposited film has more defects. The learned potential PET-MAD-S 1.6 then relaxed each, with or without a brief anneal, and kept whichever of 40 or more local disturbances lowered it, and r²SCAN+rVV10 relaxed it to zero stress. This case tried 5 of them, with their atoms relaxed again in VASP.", "check_against_measurements": "This case has no verdict of its own. r²SCAN+rVV10's medians, with zero-point energy, were compared with measurements by marks that were set beforehand. For He, Ne, H₂, O₂, Ar and N₂ in plain, melt-quenched amorphous SiO₂ they're 0.07 eV from silica glass's heats of solution on average, and five bind too strongly. That passes the mark of 0.1 eV, but is 64% of their mean size, so it shows little more than that they're small. SiO₂ of ordinary density that was built by bond switching does the same.", "known_errors": "These are in r²SCAN+rVV10, with percentages of the values' mean size. A case's cells scatter by 0.12 eV (33%) on average, as a standard deviation, so a median of five is itself rough. In cells of 22 films, nearly all of light elements, eight k-points, relaxing at the final settings, or single points in a second code (our DFT code) each moved the value by at most 0.006 eV (under 2%) on average, as did eight copies of the cell with one molecule, in the learned potential. A harder search from another seed found a site more than 0.05 eV lower in 1 of 30 cells, by 0.38 eV (57% of that one).", "film_alone": {"atoms_in_a_cell": {"Si": 28, "B": 6, "P": 4, "O": 75}, "density_g_per_cm3": 2.26, "median_gap_at_Γ_eV": {"r²SCAN+rVV10": 5.76, "rev-vdW-DF2": 5.02, "PBE0-D3(BJ)": 7.77, "r²SCAN": 5.89}}, "definitions": "A cell's energy of solution is that of moving one molecule or atom from the vacuum to the lowest site found in that cell, and is negative where it binds. The gas has to stay whole, with no new covalent bond, though it may bind to a metal's ion, and H₂O, NH₃, HF and H₂ to any cation. The potential relaxed it from dozens of starts in each cell, and r²SCAN+rVV10 from the lowest few of those. A real film also has rare sites that cells so small lack, which could hold the first of a gas more tightly. The gas's vibrations are harmonic, with the film held. One whose force constant is negative or under 0.05 eV/Å² is listed as soft, and is raised to that wherever it's used. The film's strain energy is that of its atoms as they stand, with the gas taken away, minus the relaxed film's. Two of the film's atoms count as bonded up to 0.33 Å beyond their covalent radii's sum, but not a metal to a metal, Si or Ge, nor two cations that only share an edge. A bond is listed as broken or made only if their distance also changes by more than 0.5 Å.", "cells_with_a_value": 5, "free_gas_in_r²SCAN+rVV10": {"bonds_Å": [1.165], "wavenumbers_per_cm": [1990]}, "median_energy_of_solution_eV": {"r²SCAN+rVV10": -0.36, "rev-vdW-DF2": -0.3, "PBE0-D3(BJ)": -0.26, "r²SCAN": -0.14}, "methods_with_dispersion_agree": {"on_the_sign": true, "spread_eV": 0.1, "as_a_percent_of_r²SCAN+rVV10's": 28}, "r²SCAN+rVV10's_median_with_the_gas's_zero-point_energy_eV": -0.34, "by_cell": {"cell 1": {"energy_above_the_free_gas_eV": {"r²SCAN+rVV10": -0.34, "rev-vdW-DF2": -0.3, "PBE0-D3(BJ)": -0.24, "r²SCAN": -0.1}, "r²SCAN+rVV10": {"zero-point_energy_above_the_free_gas's_eV": 0.03, "gas's_wavenumbers_per_cm": [70, 70, 100, 130, 180, 1960], "gas's_bonds_Å": [1.167], "nearest_contacts_Å": "N···O 2.68, N···O 2.94, N···O 3.04, O···O 3.05, N···P 3.17, N···O 3.18", "gas's_Bader_charge": -0.03, "gas's_share_of_its_free_spin": 0.97, "from_its_centre_to_the_untouched_film's_nearest_atom_Å": 2.76, "film's_largest_move_Å": "O 1.05", "film's_strain_energy_eV": 0.04, "part_of_that_which_stays_once_the_film_is_relaxed_without_the_gas_eV": 0.04, "film's_bonds_changed": "none", "gas's_atoms_from_its_centre_Å": "N -0.26 0.56 -0.11; O 0.22 -0.49 0.10", "film's_atoms_within_4_Å_of_that_centre": "O 1.71 1.88 -1.35; O -2.99 -0.50 0.11; O 2.32 1.63 1.09; O -1.83 -1.18 -2.26; O -0.55 0.38 3.12; P 2.18 2.58 -0.16; O 2.03 -2.91 -0.27; Si -3.22 -0.95 -1.46; O 0.13 -0.07 -3.67; O -2.92 0.91 2.15; O 2.01 0.03 3.20; P -3.38 -0.51 1.63; O -2.70 2.30 -1.67; O -0.15 -3.98 0.22; O 1.31 3.76 0.40"}}, "cell 2": {"energy_above_the_free_gas_eV": {"r²SCAN+rVV10": -0.36, "rev-vdW-DF2": -0.34, "PBE0-D3(BJ)": -0.29, "r²SCAN": -0.14}, "r²SCAN+rVV10": {"zero-point_energy_above_the_free_gas's_eV": 0.02, "gas's_wavenumbers_per_cm": [30, 50, 70, 100, 140, 1990], "gas's_bonds_Å": [1.164], "nearest_contacts_Å": "N···O 2.92, N···B 3.00, O···O 3.14, N···O 3.18, N···O 3.23, O···O 3.25", "gas's_Bader_charge": -0.01, "gas's_share_of_its_free_spin": 0.97, "from_its_centre_to_the_untouched_film's_nearest_atom_Å": 3.1, "film's_largest_move_Å": "O 0.03", "film's_strain_energy_eV": 0.0, "film's_bonds_changed": "none", "gas's_atoms_from_its_centre_Å": "N 0.49 0.33 0.18; O -0.43 -0.29 -0.16", "film's_atoms_within_4_Å_of_that_centre": "O -0.07 1.64 -2.66; O 2.51 -1.59 1.04; B 1.26 1.76 -2.34; O -1.08 3.02 -0.65; O -0.79 -2.19 2.32; O -0.46 -1.23 -3.27; O -0.68 2.92 1.93; O 2.19 0.85 -2.76; O 1.62 2.87 -1.61; B -0.19 -1.60 3.38; Si -1.08 2.86 -2.24; O 3.60 -0.52 -1.05; O 1.16 -1.48 3.36; O -2.75 0.11 -2.73; O 1.46 -2.78 -2.41"}}, "cell 3": {"energy_above_the_free_gas_eV": {"r²SCAN+rVV10": -0.42, "rev-vdW-DF2": -0.31, "PBE0-D3(BJ)": -0.27, "r²SCAN": -0.15}, "r²SCAN+rVV10": {"zero-point_energy_above_the_free_gas's_eV": 0.04, "gas's_wavenumbers_per_cm": [90, 100, 120, 130, 170, 1990], "gas's_bonds_Å": [1.164], "nearest_contacts_Å": "O···O 2.86, N···O 2.89, N···O 3.01, O···O 3.05, N···O 3.07, N···O 3.10", "gas's_Bader_charge": -0.02, "gas's_share_of_its_free_spin": 0.97, "from_its_centre_to_the_untouched_film's_nearest_atom_Å": 3.0, "film's_largest_move_Å": "O 0.05", "film's_strain_energy_eV": 0.01, "film's_bonds_changed": "none", "gas's_atoms_from_its_centre_Å": "N 0.46 0.41 0.07; O -0.40 -0.36 -0.06", "film's_atoms_within_4_Å_of_that_centre": "O -0.54 -0.14 2.98; O 2.05 -2.19 0.89; O -1.80 2.57 -0.35; O 0.04 2.30 2.21; O -0.72 -2.21 -2.22; O 2.55 -0.51 -1.89; O 0.14 2.46 -2.18; O -2.42 -1.68 1.91; Si -0.52 3.33 -0.99; Si -1.15 -1.62 2.98; O 0.06 -3.58 -0.09; O -0.08 -2.67 2.40; Si 0.89 -3.26 1.25; O -2.86 -0.69 -2.09; O -3.60 -0.11 0.43; O 2.55 2.26 1.41; O 0.66 3.63 0.07; Si 1.21 3.16 1.51; Si -0.16 1.34 3.50; O 3.27 1.57 -1.03; Si 0.20 -3.42 -1.69; Si 3.14 -1.37 1.74; O 3.73 -0.13 0.91; B 3.31 0.61 -2.01; Si 3.63 1.44 0.54; O 2.41 -0.77 3.05"}}, "cell 4": {"energy_above_the_free_gas_eV": {"r²SCAN+rVV10": -0.36, "rev-vdW-DF2": -0.29, "PBE0-D3(BJ)": -0.25, "r²SCAN": -0.12}, "r²SCAN+rVV10": {"zero-point_energy_above_the_free_gas's_eV": 0.03, "gas's_wavenumbers_per_cm": [60, 80, 100, 120, 140, 1980], "gas's_bonds_Å": [1.165], "nearest_contacts_Å": "N···O 2.78, N···O 2.99, O···O 2.99, O···O 3.08, O···O 3.18, N···O 3.19", "gas's_Bader_charge": -0.01, "gas's_share_of_its_free_spin": 0.97, "from_its_centre_to_the_untouched_film's_nearest_atom_Å": 2.89, "film's_largest_move_Å": "O 0.09", "film's_strain_energy_eV": 0.01, "film's_bonds_changed": "none", "gas's_atoms_from_its_centre_Å": "N -0.35 0.31 0.41; O 0.31 -0.27 -0.36", "film's_atoms_within_4_Å_of_that_centre": "O 0.54 2.86 -0.23; O -0.83 -2.46 1.43; O 2.75 1.45 -0.61; O -2.70 -1.74 -0.28; O -2.27 -0.08 -2.30; O 2.85 0.21 1.65; O 1.08 -1.41 2.83; O -0.57 -2.29 -2.65; Si 3.55 0.33 0.21; Si 2.01 -0.12 2.96; O 1.73 -2.67 -1.66; Si 2.11 2.93 -0.66; O 3.49 -1.07 -0.61; Si -2.22 -2.88 0.74; O 1.10 1.09 3.47; Si 0.09 -2.66 2.73; Si -3.27 -1.21 -1.70; O -1.51 0.49 3.57"}}, "cell 5": {"energy_above_the_free_gas_eV": {"r²SCAN+rVV10": -0.37, "rev-vdW-DF2": -0.3, "PBE0-D3(BJ)": -0.26, "r²SCAN": -0.14}, "r²SCAN+rVV10": {"zero-point_energy_above_the_free_gas's_eV": 0.03, "gas's_wavenumbers_per_cm": [50, 60, 110, 110, 160, 1970], "gas's_bonds_Å": [1.166], "nearest_contacts_Å": "N···O 2.90, N···O 2.94, N···B 3.01, N···O 3.08, O···O 3.09, O···O 3.12", "gas's_Bader_charge": -0.01, "gas's_share_of_its_free_spin": 0.97, "from_its_centre_to_the_untouched_film's_nearest_atom_Å": 3.02, "film's_largest_move_Å": "O 0.05", "film's_strain_energy_eV": 0.0, "film's_bonds_changed": "none", "gas's_atoms_from_its_centre_Å": "N 0.26 -0.51 -0.25; O -0.23 0.44 0.22", "film's_atoms_within_4_Å_of_that_centre": "O 1.82 1.90 -1.58; O -2.01 -1.76 -1.53; O -2.32 -1.91 1.03; B 2.54 0.77 -1.76; P -2.88 -1.53 -0.40; O -3.29 -0.03 -0.18; O 3.23 0.22 -0.68; O 2.64 -1.80 0.91; O -0.42 1.63 -2.99; Si 0.55 2.67 -2.25; O -0.29 -0.79 3.48; O -0.27 3.42 -1.08; O -2.21 0.91 2.83; Si 3.48 -1.37 -0.43; O 0.51 3.65 1.41; O 2.61 0.16 -2.99"}}}, "run_times": ["r²SCAN+rVV10 relaxation and vibrations of the free gas, in VASP (2 atoms): 623 s on 16 vCPUs (Intel Xeon).", "single points in r²SCAN+rVV10, then rev-vdW-DF2, then r²SCAN, then PBE0-D3(BJ), in VASP, 16 runs (2 to 115 atoms): 379 to 4,090 s each on 16 vCPUs (AMD EPYC, Intel Xeon).", "r²SCAN+rVV10 relaxation of the film alone, in VASP, 12 runs (113 atoms): 157 to 3,250 s each on 16 vCPUs (AMD EPYC, Intel Xeon).", "the search for sites and paths with the learned potential PET-MAD-S 1.6, 5 runs (115 atoms): 2,771 to 7,431 s each on 16 vCPUs (AMD EPYC).", "r²SCAN+rVV10 relaxation of the gas at a site, in VASP, 34 runs (115 atoms): 390 to 1,738 s each on 16 vCPUs (AMD EPYC, Intel Xeon).", "r²SCAN+rVV10 search for the saddle at a top, in VASP, 15 runs (115 atoms): 1,019 to 3,474 s each on 16 vCPUs (AMD EPYC, Intel Xeon).", "r²SCAN+rVV10 relaxations from both sides of the highest top, in VASP, 5 runs (115 atoms): 2,532 to 5,224 s each on 16 vCPUs (AMD EPYC).", "single points in r²SCAN+rVV10, in VASP, 10 runs (113 atoms): 207 to 420 s each on 16 vCPUs (AMD EPYC, Intel Xeon).", "r²SCAN+rVV10 vibrations of the gas in the held film, in VASP, 10 runs (115 atoms): 1,370 to 3,172 s each on 16 vCPUs (AMD EPYC, Intel Xeon)."]}